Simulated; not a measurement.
{"formula": "Mg2Ag2Ga3", "space_group": "C2/m", "property": "Bader charges", "method": {"name": "r²SCAN, with Bader's analysis of the density", "program": "our DFT code", "known_error": "In our tests on over 100 crystals, our DFT code's and VASP's mean charges of an element differed by 0.01 e in the median, and by about 0.3 e at most, in perchlorates, where our DFT code's match a calculation with all the electrons."}, "notes": ["Sites are numbered by element in the order of the structure's list, and are given only where an element's atoms differ by 0.05 e or more.", "A Bader charge is not an oxidation state: in a salt it's usually smaller, and in an alloy it also counts how the atoms share the space.", "Our own script averages the atoms' charges, and gives any maximum of the density on a bond between two like atoms of a non-metal or metalloid to those atoms.", "Electrons between the atoms, as in an electride, count as an atom's unless the density has a maximum there."], "structure": {"cell": {"a": 9.814, "b": 4.325, "c": 6.658, "beta": 114.16}, "sites": [["Mg", "4i", 0.3456, 0, 0.2204], ["Ag", "4i", 0.3631, 0, 0.7934], ["Ga", "2a", 0, 0, 0], ["Ga", "4i", 0.1107, 0, 0.4454]], "relaxed_in": "r²SCAN", "starting_structure": "a calculated one from the Alexandria database"}, "values": {"mean_charges_e": {"Mg": 1.55, "Ag": -1.1, "Ga": -0.3}, "charges_of_unlike_sites_e": {"Ga1": -0.21, "Ga2": -0.34}, "mean_basin_volumes_Å3": {"Mg": 7.3, "Ag": 25.6, "Ga": 21.0}}, "ground_state": {"method": "r²SCAN", "program": "our DFT code", "energy_above_hull_meV_per_atom": 60, "magnetic_order": "none"}, "run_times": {"this_property": ["Our DFT code, r²SCAN single point with Bader charges (7 atoms, 784 k-points): 13 s on 16 vCPUs (AMD EPYC)."]}}